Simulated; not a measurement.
{"material": "amorphous SiO₂/largely crystalline HfO₂ with an oxide layer of Pm, at 3.6×10¹⁴ cations/cm²", "family": "thinner and thicker dipole layers between amorphous silica and largely crystalline hafnia", "design": {"dopant": "Pm", "codopant": null, "share": 50, "cations": 4}, "added_cations_1e14_per_cm2": {"Pm": 3.63}, "method": "Learned potentials made this structure. NEP89 quenched the two films, and PET-MAD relaxed them, and then, with every mass set to 25 u, melted the middle of the stack at 5000 K, held it at 3200 K for 4.5 ps, cooled it to 1400 K in 9 ps and then to 100 K, and relaxed it. r²SCAN in our DFT code at 500 eV (PAW, Γ point, dipole correction) then relaxed it for up to 12 steps, towards 0.12 eV/Å. Atoms tagged 0 stayed where the potentials put them, and those tagged 2 moved as one body. The undoped stacks' and crystalline oxides' values were calculated beforehand in our DFT code, with the same PAW files. A threshold shift is the vacuum step of a blank, which is the same stack with a layer of HfO₂, less this stack's. The learned potential is poor for open 4f shells, so it melted La in place of Pm, and only the DFT relaxation tells the two apart. There Pm is trivalent, with its 4f electrons held in the core, so their levels are left out of the gap. The blank's layer has as many cations as this one. What HSE06 adds to the blank is taken from a blank with eight. No cell was tested for whether bonds still join the silica to the hafnia.", "check_against_measurements": "At this dose the method failed its check. With La, Al and Y, mean shifts from the blank were 0.165 V off, where predicting no shift gives 0.166, though the three came out in the measured order. From the stack with no layer, which wasn't the check's zero, they were 0.05 V off. The measured values were interpolated or scaled from other doses, and the other elements and quantities are unchecked at this one. No measured shift was compared for Pm.", "limits": "There is no silicon channel, gate metal or fixed charge, and the layer was put at the interface by hand. The potentials have no explicit long-range electrostatics. PET-MAD's energies favour large dipoles more than r²SCAN's do, so it probably exaggerates differences between layers. The slab's free faces can set its gap. The melt's height is fixed by an assumed volume for each oxide, which the added thickness mostly repeats.", "note": "This is one small glass. Its step scatters from glass to glass by 0.6 to 1.2 V, depending on the layer, so only the mean of many is a prediction. A state's shares are as our DFT code divides it among the atoms, and another division would give other shares.", "caution": "Some of these results are doubtful; see the notes after them.", "zero_of_the_shifts": "The blank only adds HfO₂ to HfO₂, which should shift nothing, yet its vacuum step lies 0.21 ± 0.05 V from that of the stack with no layer, for an unknown cause. So the zero of these shifts is unsure by about that much, and those from the blank were mostly more negative than the measured ones.", "threshold_shift_of_all_cells_V": {"mean": -0.421, "standard_error": 0.082, "cells": 128, "mean_from_the_stack_with_no_layer": -0.207}, "r2SCAN": {"vacuum_step_hafnia_less_silica_eV": -1.743, "slab_gap_eV": 4.309, "highest_filled_state_shares": {"O": 0.95, "Si": 0.01, "Hf": 0.03, "Pm": 0.02}, "lowest_empty_state_shares": {"O": 0.39, "Si": 0.0, "Hf": 0.61, "Pm": 0.0}, "threshold_shift_V": 0.201, "largest_force_left_eV_per_angstrom": 0.074, "dopants": {"Pm": {"effective_coordination_number": 5.23, "oxygen_bond_angstrom": 2.346, "share_of_its_oxygens_on_Si": 0.6, "share_of_its_oxygens_on_Hf": 0.47}}, "Si_O_Si_bridges": 42, "oxygens_on_one_Si": 12, "O_O_bonds": 0}, "structure_from_the_learned_potentials": {"cell_angstrom": [10.5, 10.5, 28.0], "elements": "O Si Si Si O O O Si O O O O O O O Si O O Si Si O O Si O O Si O O Si O Si O Si O Si O O O Si O O O O O Si Si O O O Si O O O O Si O O Si O O O O O Si O Si O Si Si Si O O O O O Hf O Hf O O Hf Hf Hf Hf Hf O O O Hf O O O O Hf O Hf O O O O O O O O O O O O O Hf O Hf Hf O Hf Hf O O O O Hf Hf O O O Hf O O Hf O Hf Hf Hf O O O Hf O O O O Hf O O O O O Pm O Pm O O Pm Pm", "tags": "1110101001101010110001001000111010000111111011110110101010000101001110101111211111112121212222212212122212221221222111112111222111222211221221211111111111", "positions_angstrom": [[1.519, 1.039, 12.716], [7.036, 9.417, 10.435], [2.62, 7.709, 11.371], [6.634, 8.382, 7.464], [6.563, 0.361, 13.429], [3.826, 2.789, 8.778], [8.105, 0.116, 10.451], [9.465, 2.589, 8.231], [0.504, 2.255, 7.768], [8.888, 6.389, 12.623], [2.024, 7.408, 9.841], [0.215, 10.23, 7.725], [7.649, 8.131, 11.182], [9.564, 5.928, 6.044], [5.653, 9.787, 11.201], [0.152, 10.073, 6.09], [0.718, 4.194, 12.676], [6.883, 2.402, 10.016], [8.408, 1.641, 5.795], [4.251, 2.934, 7.239], [5.741, 6.997, 7.465], [5.81, 8.513, 13.621], [5.97, 5.375, 7.386], [7.142, 5.053, 6.323], [7.478, 4.641, 11.207], [5.689, 0.572, 6.057], [8.088, 7.968, 6.92], [10.138, 7.206, 8.354], [2.164, 0.467, 11.328], [1.914, 6.369, 12.123], [6.429, 3.945, 10.207], [8.391, 1.663, 7.429], [3.63, 2.995, 10.374], [6.766, 9.087, 8.906], [2.854, 0.858, 6.102], [1.548, 0.157, 5.43], [4.211, 0.313, 5.387], [1.265, 0.699, 9.959], [0.404, 7.046, 9.764], [7.999, 4.213, 13.819], [4.958, 3.797, 10.905], [9.618, 5.223, 16.867], [2.421, 4.022, 10.725], [4.683, 4.481, 6.94], [9.022, 7.898, 12.028], [5.1, 7.063, 13.316], [6.243, 6.002, 12.944], [9.426, 2.312, 9.814], [3.076, 2.492, 6.177], [8.194, 1.705, 10.696], [0.294, 5.482, 10.23], [6.43, 4.784, 8.822], [10.22, 7.963, 10.923], [9.149, 4.119, 7.835], [7.697, 5.302, 12.679], [2.651, 0.53, 7.712], [4.112, 7.416, 12.036], [9.586, 7.378, 6.821], [9.504, 0.503, 5.396], [8.792, 3.213, 5.396], [6.974, 1.133, 5.206], [3.426, 1.512, 11.011], [6.045, 9.573, 6.551], [5.411, 9.928, 12.799], [5.433, 1.809, 7.093], [8.686, 4.574, 6.341], [3.957, 10.395, 13.182], [0.537, 6.103, 16.879], [1.289, 4.976, 11.404], [1.196, 0.878, 8.346], [8.382, 2.012, 12.24], [10.424, 8.464, 5.924], [8.296, 5.273, 19.047], [10.22, 7.545, 17.246], [4.739, 5.21, 18.718], [8.246, 6.609, 17.57], [10.145, 1.315, 20.979], [3.094, 3.936, 18.533], [4.97, 7.849, 19.153], [10.168, 2.65, 17.111], [5.074, 1.424, 17.425], [10.082, 3.975, 18.656], [10.392, 9.074, 18.654], [6.455, 9.103, 18.634], [6.645, 5.094, 22.367], [8.395, 2.678, 19.072], [4.896, 9.046, 22.732], [4.955, 2.725, 19.122], [4.896, 7.678, 21.262], [1.251, 5.254, 18.138], [3.141, 3.843, 20.782], [6.645, 6.562, 20.973], [10.148, 3.843, 20.785], [10.144, 5.092, 22.37], [3.143, 1.314, 20.976], [8.407, 1.622, 17.22], [4.892, 3.797, 22.732], [1.398, 9.042, 22.733], [3.38, 7.725, 17.087], [10.144, 6.562, 20.977], [9.13, 8.915, 13.265], [1.397, 3.796, 22.744], [1.394, 0.985, 22.794], [8.395, 0.989, 22.793], [4.834, 1.129, 15.526], [8.391, 6.24, 22.791], [6.652, 3.841, 20.784], [4.896, 0.987, 22.786], [6.934, 8.119, 16.902], [4.896, 2.428, 21.261], [6.652, 9.091, 20.778], [2.992, 1.231, 14.345], [1.394, 7.677, 21.259], [1.394, 6.239, 22.791], [8.396, 7.679, 21.259], [1.334, 1.358, 17.085], [8.335, 1.393, 15.232], [4.647, 10.258, 18.461], [1.304, 2.826, 19.123], [1.426, 7.86, 19.204], [10.145, 10.339, 22.365], [3.128, 8.892, 18.623], [1.525, 2.576, 15.143], [6.624, 5.537, 17.043], [3.147, 6.563, 20.977], [6.647, 10.343, 22.363], [10.147, 9.092, 20.778], [9.698, 0.029, 17.428], [6.511, 4.161, 18.666], [3.136, 2.193, 17.466], [1.394, 2.43, 21.268], [8.397, 2.432, 21.266], [3.144, 10.339, 22.363], [8.4, 3.797, 22.743], [1.274, 6.147, 15.514], [3.497, 4.699, 16.623], [3.144, 5.092, 22.368], [6.649, 1.314, 20.974], [6.936, 0.287, 17.635], [4.897, 6.239, 22.794], [8.398, 9.046, 22.735], [4.65, 6.27, 16.816], [3.144, 9.091, 20.776], [2.1, 0.146, 15.792], [2.372, 9.319, 11.46], [4.004, 2.953, 13.809], [8.382, 8.142, 19.07], [6.285, 2.572, 14.117], [4.443, 6.46, 14.68], [7.804, 9.592, 14.905], [6.615, 2.831, 17.056], [1.573, 10.292, 18.467], [2.573, 4.724, 14.344], [10.061, 2.49, 13.692]]}, "structure_after_r2SCAN": {"cell_angstrom": [10.5, 10.5, 28.0], "elements": "O Si Si Si O O O Si O O O O O O O Si O O Si Si O O Si O O Si O O Si O Si O Si O Si O O O Si O O O O O Si Si O O O Si O O O O Si O O Si O O O O O Si O Si O Si Si Si O O O O O Hf O Hf O O Hf Hf Hf Hf Hf O O O Hf O O O O Hf O Hf O O O O O O O O O O O O O Hf O Hf Hf O Hf Hf O O O O Hf Hf O O O Hf O O Hf O Hf Hf Hf O O O Hf O O O O Hf O O O O O Pm O Pm O O Pm Pm", "tags": "1110101001101010110001001000111010000111111011110110101010000101001110101111211111112121212222212212122212221221222111112111222111222211221221211111111111", "positions_angstrom": [[1.424, 1.205, 12.713], [6.962, 9.511, 10.417], [2.62, 7.851, 11.306], [6.634, 8.382, 7.464], [6.404, 0.704, 13.172], [3.826, 2.789, 8.778], [8.056, 0.183, 10.479], [9.465, 2.589, 8.231], [0.504, 2.255, 7.768], [8.895, 6.541, 12.593], [1.982, 7.561, 9.808], [0.215, 10.23, 7.725], [7.559, 8.259, 11.241], [9.564, 5.928, 6.044], [5.534, 9.936, 11.077], [0.152, 10.073, 6.09], [0.731, 4.378, 12.654], [6.891, 2.48, 10.115], [8.408, 1.641, 5.795], [4.251, 2.934, 7.239], [5.741, 6.997, 7.465], [5.748, 8.802, 13.506], [5.97, 5.375, 7.386], [7.142, 5.053, 6.323], [7.395, 4.8, 11.227], [5.689, 0.572, 6.057], [8.088, 7.968, 6.92], [10.138, 7.206, 8.354], [2.088, 0.579, 11.36], [2.004, 6.467, 12.07], [6.408, 4.013, 10.23], [8.391, 1.663, 7.429], [3.599, 3.068, 10.355], [6.766, 9.087, 8.906], [2.854, 0.858, 6.102], [1.548, 0.157, 5.43], [4.211, 0.313, 5.387], [1.239, 0.745, 9.957], [0.369, 7.173, 9.77], [7.946, 4.401, 13.782], [4.931, 3.857, 10.91], [9.444, 5.853, 16.559], [2.396, 4.123, 10.636], [4.683, 4.481, 6.94], [8.982, 8.066, 12.02], [5.074, 7.334, 13.168], [6.247, 6.258, 12.972], [9.431, 2.339, 9.807], [3.076, 2.492, 6.177], [8.225, 1.763, 10.726], [0.274, 5.618, 10.253], [6.43, 4.784, 8.822], [10.159, 8.114, 10.891], [9.149, 4.119, 7.835], [7.662, 5.515, 12.658], [2.651, 0.53, 7.712], [4.169, 7.597, 11.823], [9.586, 7.378, 6.821], [9.504, 0.503, 5.396], [8.792, 3.213, 5.396], [6.974, 1.133, 5.206], [3.36, 1.618, 11.034], [6.045, 9.573, 6.551], [5.272, 10.183, 12.661], [5.433, 1.809, 7.093], [8.686, 4.574, 6.341], [3.837, 10.611, 13.15], [0.385, 6.708, 16.546], [1.315, 5.093, 11.353], [1.196, 0.878, 8.346], [8.498, 2.118, 12.242], [10.424, 8.464, 5.924], [8.139, 5.915, 18.732], [10.092, 8.164, 16.908], [4.556, 5.824, 18.441], [8.104, 7.254, 17.257], [9.966, 1.964, 20.667], [2.92, 4.532, 18.268], [4.772, 8.466, 18.823], [9.961, 3.278, 16.774], [4.938, 2.026, 17.214], [9.89, 4.615, 18.327], [10.22, 9.675, 18.365], [6.285, 9.709, 18.344], [6.466, 5.743, 22.056], [8.224, 3.341, 18.78], [4.718, 9.695, 22.42], [4.813, 3.374, 18.848], [4.718, 8.327, 20.95], [1.064, 5.875, 17.846], [2.962, 4.493, 20.47], [6.466, 7.211, 20.661], [9.97, 4.492, 20.473], [9.966, 5.742, 22.058], [2.964, 1.964, 20.664], [8.24, 2.2, 16.982], [4.713, 4.446, 22.42], [1.219, 9.692, 22.422], [3.186, 8.327, 16.753], [9.965, 7.212, 20.665], [9.095, 9.092, 13.242], [1.218, 4.445, 22.432], [1.215, 1.634, 22.482], [8.216, 1.638, 22.481], [4.839, 1.527, 15.346], [8.212, 6.89, 22.479], [6.473, 4.49, 20.472], [4.717, 1.636, 22.474], [6.901, 8.867, 16.562], [4.717, 3.077, 20.949], [6.474, 9.74, 20.467], [2.894, 1.541, 14.257], [1.215, 8.326, 20.947], [1.215, 6.888, 22.48], [8.217, 8.329, 20.948], [1.175, 1.945, 16.934], [8.09, 1.786, 15.038], [4.488, 10.849, 18.17], [1.102, 3.423, 18.795], [1.262, 8.474, 18.885], [9.966, 10.989, 22.053], [2.928, 9.556, 18.245], [1.391, 2.892, 15.011], [6.429, 6.249, 16.782], [2.968, 7.212, 20.665], [6.468, 10.992, 22.052], [9.968, 9.741, 20.466], [9.592, 0.659, 17.145], [6.357, 4.8, 18.351], [3.011, 2.778, 17.254], [1.215, 3.079, 20.956], [8.218, 3.081, 20.954], [2.965, 10.988, 22.052], [8.221, 4.446, 22.431], [1.128, 6.615, 15.186], [3.29, 5.242, 16.393], [2.965, 5.741, 22.056], [6.47, 1.963, 20.662], [6.811, 1.015, 17.732], [4.718, 6.889, 22.482], [8.22, 9.695, 22.423], [4.42, 6.844, 16.577], [2.965, 9.74, 20.465], [2.181, 0.583, 15.896], [2.299, 9.428, 11.507], [3.866, 3.278, 13.714], [8.218, 8.737, 18.78], [6.139, 2.842, 13.907], [4.254, 6.791, 14.454], [7.704, 10.04, 14.621], [6.46, 3.453, 16.746], [1.345, 10.939, 18.375], [2.456, 5.053, 14.231], [9.884, 2.937, 13.733]]}, "notes_on_the_results": {"known_limit": "Where our DFT code holds a lanthanide's 4f shell in the core, it uses pslibrary's PAW files with an added f projector. That projector was set by agreement with VASP, so a repeat in VASP isn't wholly independent. "}, "run_times": ["melt and quench of 2 cells with the learned potential PET-MAD, 64 runs (154 atoms): 2,827 to 5,290 s each on 4 vCPUs (AMD EPYC).", "r²SCAN relaxation in our DFT code, 128 runs (154 atoms): 116 to 854 s each on 16 vCPUs (AMD EPYC, Intel Xeon).", "HSE06 single point in our DFT code, 4 runs (154 atoms): 492 to 603 s each on 16 vCPUs (AMD EPYC)."]}